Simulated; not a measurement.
{"formula": "Cs3KTe4", "space_group": "Immm", "property": "effective masses", "method": {"name": "r²SCAN+rVV10 without spin–orbit coupling or phonons, as the bare bands' conductivity masses, averaged over each edge's carriers at 300 K", "program": "The DFT code and BoltzTraP2 26.3.1", "known_error": "In our tests against HSE06 with spin–orbit coupling, r²SCAN's mean masses were 8% off for the electrons of 12 semiconductors and 13% off for the holes of nine, which were mostly too light."}, "notes": ["A carrier's mass is the harmonic mean over directions.", "The distance to the next band is the least at one k-point, among the states within 0.1 eV of the edge.", "Spin–orbit coupling on its heavy atoms can change the masses markedly.", "Values are capped at 50 mₑ. A heavier mass is only rough, and the interpolation's noise can make it far too light.", "Coordinates of k are in the reciprocal axes of the conventional cell.", "The remaining notes are on the crystal's structure and ground state.", "Without spin–orbit coupling, a narrow gap in r²SCAN+rVV10 of a compound of Sb, Te, Hg or Tl can be too wide as well as too narrow."], "structure": {"cell": {"a": 5.527, "b": 6.967, "c": 21.169}, "sites": [["Cs", "2a", 0, 0, 0], ["Cs", "4j", 0.5, 0, 0.2942], ["K", "2c", 0.5, 0.5, 0], ["Te", "8l", 0, 0.3013, 0.3758]], "relaxed_in": "r²SCAN+rVV10", "starting_structure": "a calculated one from the Alexandria database"}, "values": {"electron_mass_mₑ": 0.39, "electron_masses_by_direction_mₑ": {"along b": 0.14, "along a": 2.2, "along c": "over 50"}, "electron_density_of_states_mass_mₑ": 1.6, "effective_density_of_conduction_states_at_300_K_per_cm3": 5e+19, "conduction_bottom_at": "near k = (0, 0.5, 0)", "distance_to_the_next_conduction_band_eV": 0.23, "hole_mass_mₑ": 2.2, "hole_masses_by_direction_mₑ": {"along b": 1.4, "along a": 3.0, "along c": 3.2}, "hole_density_of_states_mass_mₑ": 2.4, "effective_density_of_valence_states_at_300_K_per_cm3": 9.1e+19, "valence_top_at": "Γ", "distance_to_the_next_valence_band_eV": 0.02}, "ground_state": {"method": "r²SCAN+rVV10", "program": "dft", "energy_above_hull_meV_per_atom": 97, "magnetic_order": "none"}, "notes_on_the_results": {"notes": ["Electrons, whose edge lies at a point near k = (0, 0.5, 0): 0.14 mₑ along b, 2.16 along a and 350 along c, with a harmonic mean of 0.39. Their density-of-states mass, with all bands and valleys, is 1.58 mₑ. At the edge's own wavevector, the next band lies 0.26 eV higher. Among the states within 0.1 eV of the edge, that vertical distance falls to about 0.23 eV."]}, "run_times": {"this_property": ["r²SCAN+rVV10 single point with band energies (8 atoms, 64 k-points, bands at 32 k-points): 26 s on 4 vCPUs (Intel Xeon).", "r²SCAN+rVV10 single point with band energies, 5 runs (8 atoms, 64 k-points): from 7 s (bands at 169 k-points) to 24 s (bands at 257 k-points) on 16 vCPUs, summing to 75 s.", "BoltzTraP2, band interpolation and Boltzmann transport (8 atoms, 6 bands, 671 irreducible k-points): 10 s on 4 vCPUs (AMD EPYC).", "Together these used 22 vCPU-minutes."]}}